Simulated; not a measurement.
{"formula": "C16H32CoN2O16P4", "space_group": "P-1", "property": "magnetic ordering temperature, exchange couplings and magnons", "method": {"name": "r²SCAN+rVV10 fit to collinear orders' energies, with a classical Monte Carlo", "program": "The DFT code and UppASD 6.0.2", "known_error": "On insulators in our tests, it came within a quarter of the measured ordering temperature for 8 of 17, and was mostly too high."}, "notes": ["These values belong to the calculated collinear order, which may well not be the real one, and another order would have others.", "The couplings are from the energies of collinear orders, with the relaxed crystal held. 14 runs were made, in cells of up to 142 atoms. The k-meshes have 8 to 12 points.", "The model leaves out anisotropy, which can hold a collinear order against a small gain.", "The Curie–Weiss temperature is much rougher than an ordering temperature, and can have the wrong sign where couplings compete.", "A coupling's neighbours are the number of such pairs that an atom of its first site has, on average.", "With the same couplings, quantum spins S would have mean-field and Curie–Weiss temperatures (S + 1)/S times as large as these classical ones.", "The remaining notes are on the crystal's structure and ground state.", "Without a U, the gap in r²SCAN+rVV10 of a compound with moments on an open d shell can be several times too narrow.", "r²SCAN+rVV10 can choose the wrong magnetic order, or give one to a crystal that really has none."], "caution": "Some of these results are doubtful; see the notes after them.", "values": {"curie_temperature_K": null, "mean_field_temperature_K": null, "curie_weiss_temperature_K": -0.25, "model_keeps_the_order": false, "magnon_bandwidth_meV": null, "mean_spins_with_what_they_induce_μB": {"Co": 3.0}, "chief_couplings": [{"pair": "Co–Co", "distance_Å": 7.21, "neighbours": 2, "J_meV": 0.0}, {"pair": "Co–Co", "distance_Å": 7.6, "neighbours": 2, "J_meV": -0.03}, {"pair": "Co–Co", "distance_Å": 8.87, "neighbours": 2, "J_meV": 0.0}]}, "structure": {"cell": {"a": 7.213, "b": 7.599, "c": 13.131, "alpha": 82.96, "beta": 75.68, "gamma": 73.53}, "sites": [["N", "2i", 0.1271, 0.7123, 0.237], ["H", "2i", -0.0044, 0.2834, 0.3486], ["H", "2i", 0.023, 0.8094, 0.2049], ["H", "2i", 0.0944, 0.5206, 0.8746], ["H", "2i", 0.1274, 0.5867, 0.2126], ["H", "2i", 0.1765, 0.9563, 0.7128], ["H", "2i", 0.24, 0.0744, 0.4405], ["H", "2i", 0.2482, 0.6638, 0.9622], ["H", "2i", 0.264, 0.7369, 0.2017], ["H", "2i", 0.2998, 0.5012, 0.5511], ["H", "2i", 0.3103, 0.1234, 0.6816], ["H", "2i", 0.351, 0.9543, 0.5918], ["H", "2i", 0.3782, 0.7861, 0.9798], ["H", "2i", 0.3617, 0.3755, 0.2941], ["H", "2i", 0.4068, -0.007, 0.199], ["H", "2i", 0.4835, 0.3651, 0.3959], ["H", "2i", 0.5088, 0.5275, 0.2882], ["Co", "1a", 0, 0, 0], ["C", "2i", 0.0286, 0.7167, 0.5666], ["C", "2i", 0.0894, 0.7155, 0.3516], ["C", "2i", 0.0826, 0.1656, 0.5941], ["C", "2i", 0.1093, 0.1668, 0.4851], ["C", "2i", 0.1954, 0.5971, 0.5104], ["C", "2i", 0.2292, 0.5937, 0.4015], ["C", "2i", 0.2373, 0.0435, 0.6482], ["C", "2i", 0.405, 0.459, 0.3415], ["P", "2i", 0.1966, 0.2087, 0.1338], ["P", "2i", 0.31, 0.2573, 0.9054], ["O", "2i", 0.0709, 0.0872, 0.1249], ["O", "2i", 0.089, 0.4043, 0.1601], ["O", "2i", 0.1585, 0.1628, 0.8973], ["O", "2i", 0.2265, 0.4715, 0.8999], ["O", "2i", 0.2456, 0.7689, 0.999], ["O", "2i", 0.3349, 0.128, 0.2114], ["O", "2i", 0.3573, 0.2124, 0.0217], ["O", "2i", 0.4918, 0.7969, 0.1694]], "relaxed_in": "r²SCAN+rVV10", "starting_structure": "a measured one from the Crystallography Open Database"}, "ground_state": {"method": "r²SCAN+rVV10", "program": "dft", "energy_above_hull_meV_per_atom": 71, "magnetic_order": "ferromagnetic", "kind_of_order_is_decided_in_this_method": false}, "notes_on_the_results": {"notes": ["They are fitted to E = −Σ J e·e over pairs of unit vectors, so a positive J favours parallel spins. There are 4 couplings, out to 13.1 Å, which take in those of longer bonds. Of the couplings, 1 is too small to tell from none, and taken as none. The fit misses the energies by 0.00 meV per spin, where those energies span 0.07 meV per spin. One of the orders lies 0.07 meV per spin below the calculated order.", "All of one atom's couplings add up to: Co −0.06 meV.", "Cooled in UppASD, the model ends in a spiral or canted state, 0.07 meV per spin below this order. In that state the Co–Co pairs at 7.60 Å that are parallel in this order have a mean cosine of −1.00, and the Co–Co pairs at 8.87 Å that are parallel in this order have a mean cosine of −1.00.", "In a classical Monte Carlo (UppASD) the cooled state orders at 0.08 K, against 0.26 K in mean field. Since that state isn't the collinear order that was calculated, neither of its temperatures is given as a value. In one direction its order has next to no stiffness, since its layers or chains are hardly coupled or since couplings cancel, and a lone layer or chain of such spins never quite orders. So the Monte Carlo's figure is only an estimate: the temperature at which the order spreads across the finite sample that was simulated, or across one of its layers. Whether and where the real crystal orders would depend on its anisotropy and on quantum fluctuations, which are left out.", "The remaining notes are on the crystal's structure and ground state.", "The magnetic order is undecided, since the lowest states are too close to rank with confidence. The spins lie 7.2 Å or more apart and hardly couple, so they would be paramagnetic at all but the lowest temperatures."]}, "run_times": {"this_property": ["r²SCAN+rVV10 single point, 14 runs (142 atoms, spin-polarised): from 27 s (8 k-points) to 1.9 min (12 k-points) on 16 vCPUs, summing to 10 min.", "UppASD, classical Heisenberg Monte Carlo temperature scan with the model's ground state (1 spin and 3 couplings per cell, supercells of some thousands of spins): 36 s on 16 vCPUs (AMD EPYC).", "Together these used 2.9 vCPU-hours."]}}